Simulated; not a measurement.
{"formula": "HfFe2SiC", "space_group": "Cmcm", "property": "magnetic ground state among collinear orders", "method": {"name": "r²SCAN", "program": "dft", "known_error": "On metals of V to Ni other than oxides and halides in our tests, it told rightly whether a magnet has a net moment or is an antiferromagnet in 82 of 96, made strong magnets' net moments 14% too large on average, and gave moments to 13 of 22 that have no magnetic order. Its competing phases and elements may have used any of our builds. Put on one zero, their energies agreed within 0.13 meV per atom in nine of ten, but about one magnetic run in fifty ended in another state."}, "notes": ["The moments are spins alone, and a site's is that within a sphere whose radius is about 0.4 of its atom's shortest bond.", "The values with spin–orbit coupling rest on a further run, with no atom moved and the spins started along c. All the others leave it out.", "r²SCAN puts the magnetic metals Cr, Fe and Co too low in energy beside many of their compounds, so one that has been made can seem unstable, most of all where that element is among its competing phases.", "Plain r²SCAN's moments in the antiferromagnetic metals that we tested were about right where the measured ones are large, but 1 to 2 μB too high where those are about 2 μB or less. Plain r²SCAN also gives moments, small or large, to many metals that have no magnetic order."], "caution": "Some of these results are doubtful; see the notes after them.", "values": {"magnetic_order": "antiferromagnetic", "kind_of_order_is_decided_in_this_method": true, "net_moment_μB_per_formula_unit": 0.0, "site_moments_μB": {"Fe": [1.73, -1.73]}, "with_spin_orbit": {"sizes_of_spin_moments_μB": {"Fe": 1.73}}, "without_it_on_the_same_k_points": {"sizes_of_spin_moments_μB": {"Fe": 1.74}}, "list_of_orders": [{"order": "the ground state's order (spins opposed in none of the Fe–Fe pairs at 2.56 Å, all at 2.72 Å and all at 3.67 Å)", "energy_meV_per_magnetic_atom": -24}, {"order": "parallel spins", "energy_meV_per_magnetic_atom": 0}, {"order": "spins opposed in none of the Fe–Fe pairs at 2.56 Å, all at 2.72 Å and none at 3.67 Å", "energy_meV_per_magnetic_atom": 22}, {"order": "spins opposed in none of the Fe–Fe pairs at 2.56 Å, none at 2.72 Å and all at 3.67 Å", "energy_meV_per_magnetic_atom": 25}, {"order": "spins opposed in all of the Fe–Fe pairs at 2.56 Å, none at 2.72 Å and all at 3.67 Å", "energy_meV_per_magnetic_atom": 113}]}, "structure": {"cell": {"a": 3.342, "b": 10.783, "c": 6.828}, "sites": [["Hf", "4c", 0, 0.4649, 0.25], ["Fe", "8f", 0, 0.1635, 0.0523], ["Si", "4c", 0, 0.7396, 0.25], ["C", "4a", 0, 0, 0]], "relaxed_in": "r²SCAN", "starting_structure": "a calculated one from the Alexandria database"}, "ground_state": {"method": "r²SCAN", "program": "dft", "energy_above_hull_meV_per_atom": 176}, "notes_on_the_results": {"notes": ["By their coarse meshes of k-points, the list's energies can be several meV off.", "Spins are parallel out to 2.60 Å, and opposed in all of the Fe–Fe pairs at 2.70 Å and in none at 3.34 Å.", "This is the lowest state found from 32 collinear starts. The list's distances and energies, per Fe, are from rougher runs with fewer k-points, on one structure close to the final one. With the two compared states relaxed and with the full k-points, this state lies 40 meV per Fe below parallel spins. The list leaves out further states, from +73 up."]}}